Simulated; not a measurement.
{"formula": "LiTlNpI6", "space_group": "P-31c", "property": "Mössbauer parameters", "of": {"nucleus": "237Np"}, "method": {"name": "r²SCAN", "program": "dft", "known_error": "In our tests its isomer shifts missed 6 measured ones by 6 mm/s on average, of a range of 92."}, "notes": ["The parameters are for atoms at rest. They are calculated with harder PAW data than usual. Velocities are for the γ ray of 59.54 keV. They are calculated without the U, on the structure and in the magnetic order that r²SCAN+U gave. The coupling is eQVzz, for the ground level's tabulated quadrupole moment Q of +3886 mb (Stone, IAEA, INDC(NDS)-0833, 2021).", "The isomer shift is against NpAl₂, from the density at the nucleus by a straight line that is fitted to the measured shifts of 6 sites. So few sites, of which only one is in a metal, make the known error itself unsure. The one of Np(VI) was missed by 16 mm/s when it was left out of the fit. We haven't compared this nucleus's calculated couplings with measured ones.", "Spin–orbit coupling is left out, which can move the gradients at and beside Tl, Np and I. In our tests it moved some heavy elements' by next to nothing, and Bi's in Bi₂Se₃ by over half.", "The gradients are those of the magnetic state, whose order, uneven filling of the orbitals or slight distortion can give a site a gradient or an asymmetry that the structure's symmetry forbids.", "The remaining notes are on the crystal's structure and ground state.", "The ground state's moments on neptunium are the spins alone, without the orbital moments that spin–orbit coupling brings. The real moments on neptunium, and their order, may be quite different, or they may vanish.", "r²SCAN+U can choose the wrong magnetic order, or give one to a crystal that really has none."], "caution": "The crystal's structure or ground state is in some doubt; see the notes after the results.", "structure": {"cell": {"a": 7.733, "c": 15.157}, "sites": [["Li", "2c", "1/3", "2/3", 0.25], ["Tl", "2b", 0, 0, 0], ["Np", "2d", "2/3", "1/3", 0.25], ["I", "12i", 0.0013, 0.3628, 0.6358]], "relaxed_in": "r²SCAN+U (U = 1 eV on Np)", "starting_structure": "a calculated one from the Alexandria database"}, "values": {"sites": {"Np": {"isomer_shift_mm_per_s": 2, "quadrupole_coupling_mm_per_s": null}}}, "ground_state": {"method": "r²SCAN+U", "program": "dft", "energy_above_hull_meV_per_atom": 33, "magnetic_order": "ferromagnetic", "kind_of_order_is_decided_in_this_method": false}, "notes_on_the_results": {"notes": ["At Np the calculation gives a quadrupole coupling eQVzz of −0.45 mm/s, from Vzz = −0.23 along c and η = 0, with Vzz in 10²¹ V/m².", "No quadrupole coupling is given as a value, since the f shell may be partly filled, and this calculation can't be relied on for which of its orbitals are filled.", "No hyperfine field is given, since at Np it usually comes mostly from the 5f electrons' orbital moment, which needs spin–orbit coupling.", "The remaining notes are on the crystal's structure and ground state.", "The competing phase LiI in space group P6_3mc has its ions in tetrahedra, and isn't the usual form, which is rock salt.", "The magnetic order is undecided, since the lowest states are too close to rank with confidence. The spins lie 7.7 Å or more apart and hardly couple, so they would be paramagnetic at all but the lowest temperatures.", "The gap depends on the order: in r²SCAN+U and on the same k-points, another state, with opposed spins and no net moment, has a gap that is 0.06 eV wider.", "The electrons with a U may settle in several states, and this is the lowest that a search found in this cell."]}, "run_times": {"this_property": ["r²SCAN single point (18 atoms, 18 k-points, spin-polarised): 58 s on 4 vCPUs (AMD EPYC).", "r²SCAN single point (18 atoms, 75 k-points, spin-polarised): 67 s on 16 vCPUs (Intel Xeon).", "r²SCAN single point with electric field gradients (18 atoms, 75 k-points, spin-polarised, 800 eV cutoff): 2.2 min on 16 vCPUs (Intel Xeon).", "Together these used 57 vCPU-minutes."]}}